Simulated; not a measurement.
{"formula": "La2ScPd3Ga4", "space_group": "P-4m2", "property": "electric field gradients and quadrupole couplings", "method": {"name": "r²SCAN", "program": "our DFT code", "known_error": "In our tests on 74 crystals, 83 quadrupole couplings of various elements lay typically 10% from the measured ones, and within 25% four times in five, though small ones can be far off."}, "notes": ["The gradients are for atoms at rest. Vzz is the tensor's principal value of largest size. A coupling is the size of eQVzz/h, for the isotope's tabulated quadrupole moment Q (Stone, IAEA, INDC(NDS)-0833, 2021). A site's number counts its element's sites in the structure's order."], "caution": "Some of these results are doubtful; see the notes after them.", "structure": {"cell": {"a": 4.272, "c": 11.277}, "sites": [["La", "2g", 0, 0.5, 0.2646], ["Sc", "1a", 0, 0, 0], ["Pd", "1b", 0.5, 0.5, 0], ["Pd", "2g", 0, 0.5, 0.6233], ["Ga", "1c", 0.5, 0.5, 0.5], ["Ga", "1d", 0, 0, 0.5], ["Ga", "2g", 0, 0.5, 0.8459]], "relaxed_in": "r²SCAN", "starting_structure": "a calculated one from the Alexandria database"}, "values": {"sites": {"La": {"Vzz_1e21_V_per_m2": 9.62, "asymmetry": 0.77, "isotope": "139La", "quadrupole_coupling_size_MHz": 47.9, "highest_NQR_line_MHz": 9.62}, "Sc": {"Vzz_1e21_V_per_m2": -0.28, "asymmetry": 0.0, "isotope": "45Sc", "quadrupole_coupling_size_MHz": 1.46, "highest_NQR_line_MHz": 0.314}, "Pd1": {"Vzz_1e21_V_per_m2": -3.22, "asymmetry": 0.0, "isotope": "105Pd", "quadrupole_coupling_size_MHz": 51.3, "highest_NQR_line_MHz": 15.4}, "Pd2": {"Vzz_1e21_V_per_m2": -1.34, "asymmetry": 0.8, "isotope": "105Pd", "quadrupole_coupling_size_MHz": 21.4, "highest_NQR_line_MHz": 5.84}, "Ga1": {"Vzz_1e21_V_per_m2": -2.98, "asymmetry": 0.0, "Vzz_axis": "along c", "isotope": "69Ga", "quadrupole_coupling_size_MHz": 12.3, "highest_NQR_line_MHz": 6.17}, "Ga2": {"Vzz_1e21_V_per_m2": -2.61, "asymmetry": 0.0, "Vzz_axis": "along c", "isotope": "69Ga", "quadrupole_coupling_size_MHz": 10.8, "highest_NQR_line_MHz": 5.39}, "Ga3": {"Vzz_1e21_V_per_m2": 4.52, "asymmetry": 0.11, "Vzz_axis": "at right angles to c", "isotope": "69Ga", "quadrupole_coupling_size_MHz": 18.7, "highest_NQR_line_MHz": 9.36}}}, "ground_state": {"method": "r²SCAN", "program": "our DFT code", "energy_above_hull_meV_per_atom": 83, "magnetic_order": "none"}, "notes_on_the_results": {"notes": ["By Löwdin's projections, Ga1's p orbital along the axis of Vzz holds 0.80 electrons, and the two across it 0.70 each on average; Ga2's p orbital along the axis of Vzz holds 0.78 electrons, and the two across it 0.70 each on average; Ga3's p orbital along the axis of Vzz holds 0.79 electrons, and the two across it 0.87 each on average. These counts move charge from anions to cations, so they compare only between sites with like neighbours, and to about 0.03 electron. In our tests an imbalance of under 0.2 electron followed the gradient poorly.", "The gradient at Pd1 and Pd2 is what is left of large parts that cancel. In our repeats of gradients over 0.3 × 10²¹ V/m² that passed our other checks, our DFT code's and VASP's sizes differed by over a quarter at 3 of 36 sites of Pd and 12 of 55 of Pt.", "At La, Sc, Pd1 and Pd2, a coarser mesh of k-points may change the gradient by up to a quarter, or by 0.04 × 10²¹ V/m² where it is small.", "Where the asymmetry is near 1, Vzz's sign and axis say little."]}, "run_times": {"this_property": ["Our DFT code, r²SCAN single point with electric field gradients, 2 runs (10 atoms): 20 s (968 k-points) and 51 s (1,960 k-points) on 16 vCPUs.", "Our DFT code, r²SCAN single point (10 atoms, 384 k-points): 63 s on 4 vCPUs (Intel Xeon).", "Together these used 23 vCPU-minutes."]}}